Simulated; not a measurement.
{"formula": "Ge", "space_group": "Fd-3m", "property": "point defect", "of": {"defect": "W on Ge's site"}, "method": {"name": "r²SCAN supercell at one k-point, searched from several starting structures in PBEsol, corrected for its size, and set against HSE06's band edges, with the energies of the states that are stable or nearly so from a larger supercell of 128 atoms", "program": "VASP 6.6.1, with our DFT code for the band edges and the permittivity, and pydefect 0.10.1 for the correction", "known_error": "Twenty-nine levels of Ti to Cu, nearly all in tetrahedral semiconductors, were 0.2 eV from measured ones on average, but both in gaps of over 3.5 eV were 0.8 too high; formation energies were 0.5 eV off for Schottky and Frenkel pairs, nearly all in halides, and a like calculation of neutral oxygen vacancies was 0.8 eV off; those tests had no larger supercell and no 4d or 5d guest. This method failed a later check on impurities in Ge, which was that check's only host with a gap under 1 eV. It missed 7 of 21 measured levels, and we allowed at most a fifth. With each missed one put at a band edge, it was off by 24% of the gap on average, and a guess of mid-gap by 23%. That leaves out 9 more, which it hadn't settled or hadn't been run for."}, "notes": ["Spin–orbit coupling is left out, though it is strong in the 5d shell of W, so any level or spin that involves that shell is less sure."], "caution": "Some of these results are doubtful; see the notes after them.", "structure": {"origin_choice": 2, "cell": {"a": 5.673}, "sites": [["Ge", "8a", 0.125, 0.125, 0.125]], "relaxed_in": "r²SCAN", "starting_structure": "a measured one from the Crystallography Open Database"}, "values": {"host_band_gap_eV": 0.77, "stable_charges": [0, -1], "further_charges_may_be_stable": true, "transition_levels": [{"charges": "0/-1", "above_valence_band_eV": 0.64, "below_conduction_band_eV": 0.13}], "formation_energy_with_fermi_level_at_valence_band_top_eV": {"0": 3.46, "-1": 4.1, "-2": 5.16, "-3": 6.36, "-4": 7.2}, "formation_energy_with_fermi_level_in_mid_gap_eV": 3.46, "growth_for_these_energies": {"favours_the_defect": "most", "chemical_potentials_from_elements_at_0_K_eV": {"W": 0.0, "Ge": 0.0}, "in_equilibrium_with": ["elemental Ge", "elemental W"]}, "unpaired_electrons": {"0": 2, "-1": null}}, "ground_state": {"method": "r²SCAN", "program": "our DFT code", "energy_above_hull_meV_per_atom": 0, "magnetic_order": "none"}, "notes_on_the_results": {"notes": ["Charges from +2 to −4 were calculated, in a supercell of 54 atoms whose images lie 12.0 Å apart. There, at one mean-value k-point, away from Γ, VASP relaxed 34 defect structures with PBEsol, and then, with r²SCAN, the best at each charge that the defect held. A relaxation stops, often at its first step in the second functional, once it is predicted to gain under 4 meV more in the first or 8 meV in the second, and that gain is counted. One that runs out of steps may have up to 50 meV left. The size correction (after Kumagai and Oba) uses a static permittivity of 17.5. Across a direct gap of only 0.37 eV that permittivity may be too large, and so the correction too small.", "Aligned by the mean electrostatic potential, HSE06's valence-band top lies 0.12 eV below r²SCAN's, and its conduction-band bottom 0.24 eV above r²SCAN's, whose gap is 0.41 eV with the supercell's settings. Unless it is said below, a deep level stays put while those edges move, so its depth changes by that edge's shift.", "With r²SCAN, VASP also relaxed the states that are stable or nearly so in a larger supercell, of 128 atoms whose images lie 16.0 Å apart, and corrected them likewise. That changed their energies by 0.00 eV at 0, −0.02 eV at −1 and +0.07 eV at −2. The results include those changes, while the structures and any other state's energy are the first cell's. Counting from the valence-band top, the first cell alone gave (0/−1) at 0.66 eV.", "At a charge of 0, with two unpaired electrons and 84% of the atoms' spin on one W, it has 4 Ge at 2.49 Å, where Ge had 4 Ge at 2.46 Å. At a charge of −1, with one unpaired electron and 80% of the atoms' spin on one W, it has 4 Ge at 2.44 Å, where Ge had 4 Ge at 2.46 Å.", "These energies put the crystal 1 meV per atom above its competing phases of other formulas, which is within the functional's error, so it is taken as level with them, which narrows the chemical potentials' range or fixes them.", "Where W has a partly filled d or f shell, its levels are less sure, since r²SCAN misplaces such a shell. The spin isn't settled, since in the first supercell, with three unpaired electrons the charge of −1 lies only about 0.03 eV higher than with one.", "With the Fermi level at the valence-band top, the formation energy is 5.00 eV at a charge of +2. By these runs that charge is never stable, and in a larger cell the defect may not keep it.", "At a charge of −2, −3 and −4, where it isn't stable, the last carriers may be the band's own, which only so small a cell holds near the defect. The level (0/−1) lies inside r²SCAN's own conduction band, and would leave the gap if it moved with that edge to HSE06's. Each charge's spin was chosen at a k-point that splits degenerate levels, and in PBEsol unless another came close there, so a higher one may be the true one. Only the nearest neighbours are listed, so longer bonds may be left out.", "The functionals r²SCAN and HSE06 disagree on whether this defect can turn negative (an acceptor level): in r²SCAN it is stable at a charge of 0 and −1; in HSE06 at 0. A level counts here however deep it is, and needn't dope the crystal. Further charges may be stable in each. No level has a value in two of them. These results aren't independent: the hybrid starts from r²SCAN's structures and spins and tries no other charge, and r²SCAN takes HSE06's band edges. The defect wasn't calculated in DD-RSH-CAM.", "Across a series of dopants on Ge's site in this crystal, r²SCAN, HSE06 and DD-RSH-CAM mostly agree on the trend of the levels that all three give as values. Among 17 dopants, 51 pairs of those levels have the same charges and lie at least 5% of the gap apart in some functional, and all three put 48 of these pairs in the same order. That leaves out any level that one of them doesn't settle, on which they may agree less. On whether a dopant can turn positive, negative, both or neither anywhere in the gap, they agree for 21 of the 24 whose stable charges all three give.", "The remaining notes are on the crystal's structure and ground state.", "In r²SCAN, a gap as narrow as this crystal's is often half the real one, or less."]}, "run_times": {"this_property": ["Our DFT code, r²SCAN single point (2 atoms, 6×6×6 k-mesh): 4 s on 4 vCPUs (Intel Xeon).", "Our DFT code, HSE06 single point with band energies (2 atoms, 7×7×7 k-mesh, bands at 3 k-points): 10 s on 16 vCPUs (AMD EPYC).", "Our DFT code, r²SCAN single point with band energies (2 atoms, 7×7×7 k-mesh, bands at 4 k-points): 5 s on 4 vCPUs (Intel Xeon).", "Our DFT code, r²SCAN DFPT Γ-point phonons, permittivity and Born charges with their ground state (2 atoms, 9×9×9 k-mesh, further k-points of its own for the field's response): 20 s on 4 vCPUs (Intel Xeon).", "pydefect, finite-size charge corrections, 39 runs: 2 to 5 s each on 4 vCPUs (AMD EPYC), summing to 1.7 min.", "Its runs, timed or not, include those on the perfect crystal, and any on an element, but not those behind its hull of competing phases."]}}